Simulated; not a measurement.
{"formula": "LaNb3O9", "space_group": "C2", "property": "effective masses", "method": {"name": "r²SCAN without spin–orbit coupling or phonons, as the bare bands' conductivity masses, averaged over each edge's carriers at 300 K", "program": "The DFT code and BoltzTraP2 26.3.1", "known_error": "In our tests against HSE06 with spin–orbit coupling, r²SCAN's mean masses were 8% off for the electrons of 12 semiconductors and 13% off for the holes of nine, which were mostly too light."}, "notes": ["A carrier's mass is the harmonic mean over directions.", "The distance to the next band is the least at one k-point, among the states within 0.1 eV of the edge.", "The calculated cell is nearly 3 copies of a smaller one. That folds the bands, so the next band can be the same one, brought from another wavevector.", "The remaining notes are on the crystal's structure and ground state.", "The gap in r²SCAN is typically 20 to 30% too narrow, by our tests."], "caution": "The crystal's structure or ground state is in some doubt; see the notes after the results.", "structure": {"cell": {"a": 16.776, "b": 5.578, "c": 9.688, "beta": 125.5}, "sites": [["La", "4c", 0.1691, 0, 0.3373], ["Nb", "4c", 0.0755, 0.501, 0.4109], ["Nb", "4c", 0.0844, 1.0042, 0.9174], ["Nb", "4c", 0.2479, 1.0007, 0.762], ["O", "2a", 0, 0.9838, 0], ["O", "2b", 0, 0.4761, 0.5], ["O", "4c", 0.0092, 0.2203, 0.2527], ["O", "4c", 0.009, 0.7403, 0.249], ["O", "4c", 0.164, 0.7403, 0.0972], ["O", "4c", 0.1659, 0.2214, 0.0984], ["O", "4c", 0.1662, 0.978, 0.8364], ["O", "4c", 0.1734, 0.2219, 0.5761], ["O", "4c", 0.1736, 0.7238, 0.5767], ["O", "4c", 0.1751, 0.4663, 0.3512]], "relaxed_in": "r²SCAN", "starting_structure": "a calculated one from the Alexandria database"}, "values": {"electron_mass_mₑ": 0.76, "electron_masses_by_direction_mₑ": {"at 19° from a": 45, "across that direction": 0.51}, "electron_density_of_states_mass_mₑ": 1.7, "effective_density_of_conduction_states_at_300_K_per_cm3": 5.4e+19, "distance_to_the_next_conduction_band_eV": 0.07, "hole_mass_mₑ": 2.6, "hole_masses_by_direction_mₑ": {"at 13° from [10−1]": 2.2, "at 22° from the normal to the bc plane": 2.7, "along b": 2.9}, "hole_density_of_states_mass_mₑ": 6.8, "effective_density_of_valence_states_at_300_K_per_cm3": 4.5e+20, "distance_to_the_next_valence_band_eV": 0.0}, "ground_state": {"method": "r²SCAN", "program": "dft", "energy_above_hull_meV_per_atom": 25, "magnetic_order": "none"}, "notes_on_the_results": {"notes": ["The remaining notes are on the crystal's structure and ground state.", "The crystal lies 25 meV per atom above another structure of this formula, one from Alexandria in space group P2_1/m."]}, "run_times": {"this_property": ["r²SCAN single point with band energies, 6 runs (26 atoms, 36 k-points): from 15 s (bands at 22 k-points) to 2.4 min (bands at 320 k-points) on 16 vCPUs (AMD EPYC), summing to 6.2 min.", "BoltzTraP2, band interpolation and Boltzmann transport (26 atoms, 8 bands, 549 irreducible k-points): 23 s on 4 vCPUs (AMD EPYC).", "Together these used 1.7 vCPU-hours."]}}